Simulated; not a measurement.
{"formula": "SrPt2Cu3", "space_group": "P6/mmm", "property": "Bader charges", "method": {"name": "r²SCAN, with Bader's analysis of the density", "program": "our DFT code", "known_error": "In our tests on over 100 crystals, our DFT code's and VASP's mean charges of an element differed by 0.01 e in the median, and by about 0.3 e at most, in perchlorates, where our DFT code's match a calculation with all the electrons."}, "notes": ["A Bader charge is not an oxidation state: in a salt it's usually smaller, and in an alloy it also counts how the atoms share the space.", "Our own script averages the atoms' charges, and gives any maximum of the density on a bond between two like atoms of a non-metal or metalloid to those atoms.", "Electrons between the atoms, as in an electride, count as an atom's unless the density has a maximum there.", "The values leave out spin–orbit coupling."], "values": {"mean_charges_e": {"Sr": 1.4, "Pt": -0.82, "Cu": 0.08}, "mean_basin_volumes_Å3": {"Sr": 17.2, "Pt": 20.7, "Cu": 14.3}}, "structure": {"cell": {"a": 5.322, "c": 4.138}, "sites": [["Sr", "1a", 0, 0, 0], ["Pt", "2c", "1/3", "2/3", 0], ["Cu", "3g", 0.5, 0, 0.5]], "relaxed_in": "r²SCAN", "starting_structure": "a calculated one from the Alexandria database"}, "ground_state": {"method": "r²SCAN", "program": "our DFT code", "energy_above_hull_meV_per_atom": 93, "magnetic_order": "none"}, "run_times": {"this_property": ["Our DFT code, r²SCAN single point with Bader charges (6 atoms, 1,200 k-points): 18 s on 4 vCPUs (AMD EPYC)."]}}